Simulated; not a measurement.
{"formula": "Y6IrI10", "space_group": "P-1", "property": "refractive index and optical absorption", "method": {"name": "r²SCAN+rVV10 by independent particles, moved to HSE06's gap, without excitons, local fields, phonons or spin–orbit coupling", "program": "dft", "known_error": "We have no test on magnets, and in our tests on 54 other crystals with direct gaps over 1.2 eV, it missed the refractive index measured below the gap by 3% on average."}, "notes": ["The onsets share the error of HSE06's gap. We have no test on such magnets, and in our tests on 44 magnetic insulators of 3d metals HSE06 missed the measured gap by 0.7 eV on average.", "Coordinates of k are in the reciprocal axes of the conventional cell.", "The remaining notes are on the crystal's structure and ground state.", "r²SCAN+rVV10 can choose the wrong magnetic order, or give one to a crystal that really has none."], "caution": "Some of these results are doubtful; see the notes after them.", "structure": {"cell": {"a": 7.621, "b": 9.524, "c": 9.621, "alpha": 107.77, "beta": 97.2, "gamma": 105.14}, "sites": [["Y", "2i", 0.0294, 0.7171, 0.9163], ["Y", "2i", 0.115, 0.0403, 0.7532], ["Y", "2i", 0.3583, 0.1288, 0.1693], ["Ir", "1a", 0, 0, 0], ["I", "2i", 0.0876, 0.3736, 0.8162], ["I", "2i", 0.209, 0.7316, 0.6428], ["I", "2i", 0.2705, 0.0919, 0.468], ["I", "2i", 0.3615, 0.4615, 0.2771], ["I", "2i", 0.451, 0.8102, 0.0932]], "relaxed_in": "r²SCAN+rVV10", "starting_structure": "a calculated one from the Materials Project"}, "values": {"refractive_index_at_long_wavelengths": 2.69, "electronic_permittivity": 7.22, "refractive_index_at_589_nm": 2.52, "refractive_index_at_589_nm_by_polarisation": {"at 4° from a": 2.2, "at 18° from b": 2.61, "nearly perpendicular to the ab plane": 2.74}, "birefringence_at_long_wavelengths": 0.242, "birefringence_at_589_nm": 0.533, "abbe_number": null, "onset_of_direct_absorption_at_1_per_μm_eV": 0.59, "onset_above_band_gap_eV": 0.05, "onset_of_direct_absorption_at_10_per_μm_eV": 1.89, "direct_absorption_at_589_nm_per_μm": 14, "efficiency_of_an_ideal_solar_cell_0.5_μm_thick_by_direct_absorption_percent": 11.6}, "ground_state": {"method": "r²SCAN+rVV10", "program": "dft", "energy_above_hull_meV_per_atom": 0, "magnetic_order": "ferromagnetic", "kind_of_order_is_decided_in_this_method": false}, "notes_on_the_results": {"notes": ["Every transition is moved up by 0.36 eV, which makes the least direct gap 0.59 eV, as in HSE06. The band gap in HSE06 is 0.55 eV, and without phonons nothing is absorbed between the two.", "The transition across r²SCAN+rVV10's least direct gap, at a point near k = (−0.2, 0.03, 0.01), is weak: its Kane energy 2|p|²/m is 0.01 eV, as a mean over polarisations. The first transition at that point whose mean Kane energy is 1 eV or more lies 2.84 eV higher.", "The polarisations' onsets lie close together: their spread, from where one reaches 1 per μm to where all do, is 0.05 eV.", "Up to 8 eV, the mean ε₂, smoothed by 0.1 eV, has 5 peaks, of which the lowest in energy and the most prominent are 2.9 at 0.7 eV, 3.0 at 2.0 eV, 3.6 at 3.8 eV and 7.8 at 5.4 eV.", "Light of 589 nm lies above the direct gap, so the index there is the real part of a complex one, which we haven't tested and which can change fast with the wavelength. The mean index doesn't rise from 656 nm to 486, where it is 2.70 and 2.43, so it has no Abbe number.", "Sunlight (AM1.5G) offers 65.0 mA/cm² above the band gap of 0.55 eV, of which a film 500 nm thick on a mirror, with no reflection at its front, absorbs 45.9. With only the radiative loss of a perfect absorber with that gap, a film's efficiency would be 11.6%. That is as uncertain as the absorption near the edge.", "The shift exceeds the gap that it corrects, so the strength of the absorption near the edge is uncertain. Where that absorption is strong, the index is uncertain too, even at long wavelengths. In a magnet one shift for all transitions is crude, and those within an ion's own shell, which colour many such crystals, are missing. If p, d or f levels of Ir and I form a band edge, spin–orbit coupling mixes them, which can brighten a weak or forbidden transition, though not one that parity forbids.", "The remaining notes are on the crystal's structure and ground state.", "The magnetic order is undecided, since a rougher run with opposed spins, which are slight within the atomic spheres, ended near or below parallel spins and wasn't followed up.", "In r²SCAN+rVV10, a gap as narrow as this crystal's is often half the real one, or less."]}, "run_times": {"this_property": ["HSE06 single point with band energies, 2 runs (17 atoms, 12 k-points, spin-polarised): 1.8 min (bands at 10 k-points) and 2.1 min (bands at 14 k-points) on 32 vCPUs (AMD EPYC).", "PBEsol+U single point (17 atoms, 8 k-points, spin-polarised): 21 s on 4 vCPUs (AMD EPYC).", "HSE06 single point (17 atoms, 12 k-points, spin-polarised): 5.4 min on 32 vCPUs (AMD EPYC).", "r²SCAN+rVV10 single point with independent-particle optics, 2 runs (17 atoms, 80 k-points, spin-polarised): 3.0 min (1 k-point for the optics, 59 empty bands) and 62 min (141 empty bands, k·p interpolation between the k-points) on 16 vCPUs (AMD EPYC).", "Together these used 22 vCPU-hours."]}}